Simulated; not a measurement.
{"formula": "NaTlUS3", "space_group": "P2_1/m", "property": "orbital make-up of the electronic states", "method": {"name": "r²SCAN+rVV10, with Löwdin's projections of the states", "program": "our DFT code", "known_error": "In our tests on 61 crystals, our DFT code and VASP agreed within 0.05 eV on a centre and 1 point on a share nine times in ten, but another choice of orbitals often changes a share by 10 to 60% of itself, and typically moves a centre by 0.1 eV, or by 0.3 for an early metal's d and 0.7 for a metal's p."}, "notes": ["Our DFT code projects the states on free atoms' orbitals, made orthogonal by Löwdin's method, and our own script averages over energy, so counts and shares are approximate.", "A shell's centre is the mean energy of the middle 80% of its filled states, over all its element's atoms, and its marks are the means around their 10% and 90% points. Its count includes its share of the bonds, so a formally empty shell has one too.", "Energies are from the Fermi level, and states are counted down to −12 eV, or −17 for Tl 6s, Tl 6p, U 6d and S 3p. A shell may have gaps between its marks, so its centre is a mean and needn't be a level. Weight in a distant band can pull a mark far out, and the centre too.", "In reality the 5f states of U are much changed by spin–orbit coupling and by correlation, which are left out, so their figures are only a rough guide.", "Densities of states are of both spins, and are converged to about 5%, except beside narrow peaks and in dips. Those at the Fermi level are averaged over about 0.1 eV, so beside a steep edge they take in its tail.", "The rest of the states lies in shells that aren't named, such as most elements' outer s, or in no orbital, as between the atoms. Most metals' empty p shells aren't projected on, so their neighbours' counts and shares take in part of that weight.", "The d shell of U is wide enough to take in part of the neighbours' states, so its weight in the filled states and at the Fermi level can be too high.", "These states are calculated without spin–orbit coupling, which would split Tl 6p.", "The remaining notes are on the crystal's structure and ground state.", "A partly filled 5f shell has several states in r²SCAN, and a calculation can end in one that is up to 0.1 eV per atom above the lowest, with another gap and another ranking of the magnetic orders.", "The ground state's moments on uranium are the spins alone, without the orbital moments that spin–orbit coupling brings. The real moments on uranium, and their order, may be quite different, or they may vanish.", "r²SCAN puts the filled 5f levels of uranium too high and the empty ones too low, which can close a gap, and then makes its magnetic order unreliable.", "r²SCAN+rVV10 can give a metal moments that are too large, or that the real one lacks, and can choose the wrong order."], "caution": "The crystal's structure or ground state is in some doubt; see the notes after the results.", "structure": {"cell": {"a": 7.705, "b": 4.06, "c": 9.637, "beta": 93.83}, "sites": [["Na", "2e", 0.235, 0.25, 0.4859], ["Tl", "2e", 0.9438, 0.25, 0.838], ["U", "2e", 0.5773, 0.25, 0.1869], ["S", "2e", 0.3145, 0.25, 0.9807], ["S", "2e", 0.5682, 0.25, 0.6754], ["S", "2e", 0.8767, 0.25, 0.3325]], "relaxed_in": "r²SCAN+rVV10", "starting_structure": "a calculated one from the Alexandria database"}, "values": {"filled_shells": {"Tl 6s": {"electrons_per_atom": 1.9, "centre_eV": -4.91, "lower_mark_eV": -6.8, "upper_mark_eV": -1.6}, "Tl 6p": {"electrons_per_atom": 1.0, "centre_eV": null, "lower_mark_eV": null, "upper_mark_eV": -2.1}, "U 6d": {"electrons_per_atom": 2.4, "centre_eV": null, "lower_mark_eV": null, "upper_mark_eV": -2.3}, "U 5f": {"electrons_per_atom": 2.9, "centre_eV": -1.23, "lower_mark_eV": -3.1, "upper_mark_eV": -0.3}, "S 3p": {"electrons_per_atom": 4.6, "centre_eV": -3.13, "lower_mark_eV": -4.7, "upper_mark_eV": -2.0}}, "states_at_the_fermi_level_per_eV_per_atom": 0.33, "mean_states_per_eV_per_atom_in_ranges_from_the_fermi_level": {"−1.5 to 0 eV": 0.27, "−0.3 to 0 eV": 0.21, "0 to 0.3 eV": 0.31, "0 to 1.5 eV": 0.79}, "shares_at_the_fermi_level_percent": {"U 5f": 84, "S 3p": 6, "U 6d": 6, "Tl 6p": 1, "the rest": 3}, "states_at_the_fermi_level_per_eV_per_atom_of_its_element": {"Tl 6s": 0.002, "Tl 6p": 0.017, "U 6d": 0.11, "U 5f": 1.64, "S 3p": 0.039}}, "ground_state": {"method": "r²SCAN+rVV10", "program": "our DFT code", "energy_above_hull_meV_per_atom": 41, "magnetic_order": "ferromagnetic", "kind_of_order_is_decided_in_this_method": false}, "notes_on_the_results": {"notes": ["Part of Tl 6p lies far down, among the s bands, which pull its lower mark down to −12.8 eV, and can pull its centre too, which comes out at −5.02 eV, so neither is given as a value.", "Part of U 6d lies far down, among the s bands, which pull its lower mark down to −13.1 eV, and can pull its centre too, which comes out at −5.16 eV, so neither is given as a value.", "Within 1.5 eV of the Fermi level the density of states, per eV and atom and averaged over about 0.1 eV, is highest (1.88) at +1.45 eV. Unaveraged, it is under 0.002, as in a gap or a very light band, from about −1.18 to −0.93 eV.", "The remaining notes are on the crystal's structure and ground state.", "The magnetic order is undecided, since the lowest states are too close to rank with confidence.", "Spin–orbit coupling takes the ground state's density of states at the Fermi level from 0.33 to 0.45 per eV per atom."]}, "run_times": {"this_property": ["Our DFT code, r²SCAN+rVV10 single point with density of states (12 atoms, 180 k-points, 1,008-point k-mesh for the density of states, spin-polarised): 2.9 min on 16 vCPUs (Intel Xeon)."]}}